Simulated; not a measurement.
{"formula": "CdIn4P4Se", "space_group": "R3m", "property": "surface energy and band edges", "of": {"face": "(0 1 -1 20)", "terminations": ["CdIn4P4Se, with CdIn4P4Se at 2.10 Å beneath it as cut", "CdIn4P4Se, with CdIn4P4Se at 2.10 Å beneath it as cut"]}, "method": {"name": "r²SCAN+rVV10 on a slab, with HSE06 for the band edges that are marked so", "program": "dft", "known_error": "In our tests on ten faces, ionisation energies were on average 0.4 eV off in HSE06 and 0.8 in r²SCAN, and up to 1.1 and 1.7 too low (MgO), and seven faces' affinities 0.3 and 0.4 eV off on average, and up to 0.9 and 1.2; the surface energy is untested."}, "notes": ["The cut breaks 5.7 In–P (2.54 to 2.57 Å), 0.8 Cd–P (2.50 Å), 0.8 Cd–Se (2.66 Å) and 0.8 In–Se (2.61 Å) bonds per nm², for the two new faces together.", "The slab's two sides end in the same planes, but their atoms may lie differently, so its energy and stress are their means, and any pair of numbers has one for each.", "The slab is bare and stoichiometric. A learned potential (PET-OMat) chose its cut and starting positions, from which r²SCAN+rVV10 relaxed it, with its middle held. A reconstruction may have been missed."], "caution": "The crystal's structure or ground state is in some doubt; see the notes after the results.", "values": {"mean_surface_energy_J_per_m2": 0.77, "ionisation_energy_eV": [5.4, 5.43], "electron_affinity_eV": [4.5, 4.54], "ionisation_energy_hse06_eV": [5.58, 5.62], "electron_affinity_hse06_eV": [4.32, 4.36], "mean_tensile_surface_stress_averaged_over_directions_N_per_m": 0.4, "outer_atoms_move_out_from_slab_middle_A": [{"In": {"least": -0.59, "greatest": -0.46}, "Se": 0.28, "P": 0.2, "Cd": -0.27}, {"In": -0.41, "Se": 0.23, "P": 0.23, "Cd": -0.62}]}, "structure": {"cell": {"a": 4.178, "c": 51.618}, "sites": [["Cd", "3a", 0, 0, 0], ["In", "3a", 0, 0, 0.1957], ["In", "3a", 0, 0, 0.3977], ["In", "3a", 0, 0, 0.5945], ["In", "3a", 0, 0, 0.7967], ["P", "3a", 0, 0, 0.0484], ["P", "3a", 0, 0, 0.2455], ["P", "3a", 0, 0, 0.4475], ["P", "3a", 0, 0, 0.8464], ["Se", "3a", 0, 0, 0.645]], "relaxed_in": "r²SCAN+rVV10", "starting_structure": "a calculated one, made by putting other elements into a structure from the Materials Project or the Crystallography Open Database and relaxing it with the learned potential PET-OMat", "slab": {"atoms": 80, "thickness_A": 16.8, "surface_cell": {"a": 4.18, "b": 29.63, "gamma": 90.0}}}, "ground_state": {"method": "r²SCAN+rVV10", "program": "dft", "energy_above_hull_meV_per_atom": 11, "magnetic_order": "none"}, "notes_on_the_results": {"notes": ["The remaining notes are on the crystal's structure and ground state.", "At its size, the gap in r²SCAN+rVV10 is typically 20 to 40% too narrow, by our tests, and can be under half the real one."]}, "run_times": {"this_property": ["The learned potential PET-OMat, first guess at the structure, which DFT may not use (10 atoms): 9 s on 4 vCPUs (AMD EPYC).", "The learned potential PET-OMat, screening and relaxations of candidate slabs, 4 runs (at most 128 atoms): from 34 s (1 face) to 5.7 min (14 faces) on 16 vCPUs, summing to 8.6 min.", "r²SCAN+rVV10 relaxation in a fixed cell (50 atoms, 8 k-points, cell with vacuum, 4 steps): 6 s on one H100 GPU.", "r²SCAN+rVV10 relaxation in a fixed cell (80 atoms, 8 k-points, cell with vacuum, 6 steps): 2.7 min on 16 vCPUs (AMD EPYC).", "r²SCAN+rVV10 single point, 3 runs: from 31 s (10 atoms, 112 k-points) to 3.8 min (50 atoms, 8 k-points, cell with vacuum) on 4 vCPUs (Intel Xeon), summing to 5.0 min.", "r²SCAN+rVV10 single point, 4 runs: from 37 s (20 atoms, 56 k-points) to 2.0 min (80 atoms, 7 k-points, cell with vacuum) on 16 vCPUs, summing to 4.7 min.", "r²SCAN+rVV10 single point, 2 runs: 7 s (40 atoms, 104 k-points, cell with vacuum) and 7 s (20 atoms, 416 k-points) on one H100 GPU.", "r²SCAN+rVV10 single point with band energies, 2 runs (80 atoms, cell with vacuum): 3.2 min (8 k-points, bands at 17 k-points) and 3.6 min (7 k-points, bands at 15 k-points) on 16 vCPUs (AMD EPYC).", "HSE06 single point with band energies (10 atoms, 100 k-points, bands at 1 k-point): 37 s on 16 vCPUs (AMD EPYC).", "r²SCAN+rVV10 single point with band energies (10 atoms, 100 k-points, bands at 1 k-point): 10 s on 4 vCPUs (AMD EPYC).", "r²SCAN+rVV10 single point, 16 runs: from 17 s (50 atoms, 3 k-points, cell with vacuum) to 9.1 min (100 atoms, 28 k-points, cell with vacuum) on 16 vCPUs (AMD EPYC), summing to 41 min.", "r²SCAN+rVV10 single point (20 atoms, 15 k-points, cell with vacuum): 29 s on 4 vCPUs (AMD EPYC).", "HSE06 single point, 3 runs (cell with vacuum): from 68 s (20 atoms, 15 k-points) to 2.6 min (50 atoms, 4 k-points) on 16 vCPUs (AMD EPYC), summing to 6.4 min.", "r²SCAN+rVV10 relaxation in a fixed cell, 5 runs (cell with vacuum): from 27 s (20 atoms, 24 k-points, 6 steps) to 2.0 min (80 atoms, 6 k-points, 5 steps) on 16 vCPUs (AMD EPYC), summing to 5.4 min.", "Together these used 21 vCPU-hours and 20 s of an H100.", "These runs were for 7 cuts of its faces together."]}}